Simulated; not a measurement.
{"formula": "La2AgCuO2Te2", "space_group": "P-4m2", "property": "band gap under pressure", "method": {"name": "r²SCAN, from cells of slightly less and more volume with the shape and atoms relaxed, at 0 K", "program": "dft", "known_error": "In our tests of r²SCAN on nine mostly stiff crystals without moments, the gap's dE/d ln V was on average 1.0 eV from the measured one and its dE/dP 7 meV per GPa, though a soft crystal's error per GPa can be many times that."}, "notes": ["The slopes leave out spin–orbit coupling, which can change them.", "The remaining notes are on the crystal's structure and ground state.", "r²SCAN puts Cu's and Ag's filled d levels too high, so such a compound's gap is typically 0.6 to 1.1 eV too narrow, and can close.", "With spin–orbit coupling a gap in r²SCAN is usually too narrow, so it needn't be nearer the real one than the gap without."], "caution": "Some of these results are doubtful; see the notes after them.", "structure": {"cell": {"a": 4.21, "c": 9.703}, "sites": [["Ag", "1a", 0, 0, 0], ["La", "2g", 0, 0.5, 0.3793], ["Cu", "1b", 0.5, 0.5, 0], ["O", "1c", 0.5, 0.5, 0.5], ["O", "1d", 0, 0, 0.5], ["Te", "2g", 0, 0.5, 0.8127]], "relaxed_in": "r²SCAN", "starting_structure": "a calculated one from the Open Quantum Materials Database"}, "values": {"gap_slope_with_pressure_meV_per_GPa": null, "gap_slope_with_log_volume_eV": null, "least_direct_gap_slope_with_log_volume_eV": null, "hydrostatic_bulk_modulus_GPa": 67.4}, "ground_state": {"method": "r²SCAN", "program": "dft", "energy_above_hull_meV_per_atom": 29, "band_gap_eV": 1.91, "band_gap_with_spin_orbit_eV": 1.68, "magnetic_order": "none"}, "notes_on_the_results": {"notes": ["With 2% less and more volume (steps of 0.02 in ln V), and the shape and atoms relaxed, the pressure changes by +1.40 and −1.29 GPa, which is a bulk modulus of 67.4 GPa. Each 1% of volume changes a by 0.22% and c by 0.56%.", "The r²SCAN gap changes by +15 meV when squeezed and by −33 meV when stretched. Those make no single slope. The squeezed side alone gives a dE/d ln V of −0.75 eV and the stretched side −1.66, and neither counts as a result.", "The least direct gap changes by −18 meV when squeezed and by +7 meV when stretched. Those make no single slope. The squeezed side alone gives a dE/d ln V of 0.92 eV and the stretched side 0.37, and neither counts as a result."]}, "run_times": {"this_property": ["r²SCAN relaxation in a fixed cell, 5 runs (8 atoms, 256 k-points): from 24 s (2 steps) to 37 s (3 steps) on 4 vCPUs (AMD EPYC), summing to 2.6 min.", "r²SCAN single point with band energies, 3 runs (8 atoms, 64 k-points): from 12 s (bands at 31 k-points) to 12 s (bands at 32 k-points) on 4 vCPUs (AMD EPYC), summing to 36 s.", "Together these used 13 vCPU-minutes."]}}